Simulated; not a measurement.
{"formula": "Mo4Ir5Zn", "space_group": "P4/mmm", "property": "optical response and colour of a metal", "method": {"name": "r²SCAN", "program": "dft", "known_error": "In our tests on 21 metals, its reflectance near 633 nm missed the measured one by 4 percentage points in the median, but by 19 to 28 in copper, TiN and AuAl₂, and in an earlier test by 38 in VN."}, "notes": ["The spectrum is that of independent particles, without local fields or spin–orbit coupling. The free electrons' damping isn't calculated, but taken as 0.1 eV. The transitions between bands are smeared by 0.1 eV, and their lifetimes, which would smooth peaks and dips, are left out.", "A reflectance is a flat surface's at normal incidence, and the colour is that of its mirror reflection in daylight. They and ε are means over polarisations. The film is free-standing and has that mean ε, and the sunlight is AM1.5G. The sphere is far smaller than the wavelength, and a value for a range is a mean over photon energy.", "The lowest plasmon is taken as the first energy at which ε₁ rises through zero with an ε₂ under 2, or under 5 if that zero is sharp. The strongest peak of energy loss can lie far higher. Over 8 eV ε₁ often grazes zero, so the plasmon can be many eV wide, and another zero could have counted. Its energy hasn't been tested against measurement."], "structure": {"cell": {"a": 2.775, "c": 18.88}, "sites": [["Mo", "2g", 0, 0, 0.1027], ["Mo", "2g", 0, 0, 0.3082], ["Ir", "1c", 0.5, 0.5, 0], ["Ir", "2h", 0.5, 0.5, 0.2039], ["Ir", "2h", 0.5, 0.5, 0.4043], ["Zn", "1b", 0, 0, 0.5]], "relaxed_in": "r²SCAN", "starting_structure": "a calculated one from the Alexandria database"}, "values": {"unscreened_plasma_energy_of_free_electrons_eV": 6.68, "least_unscreened_plasma_energy_over_polarisations_eV": 5.41, "polarisation_of_plasmon_and_onset": "across c", "lowest_plasmon_eV": 13.35, "interband_onset_eV": null, "reflectance_percent": {"450 nm": 63, "550 nm": 62, "633 nm": 62, "650 nm": 62}, "permittivity_at_633_nm": {"ε1": 1.4, "ε2": 36}, "interband_ε2": {"0.5 eV": 50, "0.75 eV": 37, "1 eV": 40, "1.25 eV": 38, "1.5 eV": 37, "2 eV": 36, "3 eV": 26, "5 eV": 12}, "colour_CIELAB": {"L*": 83, "a*": 0, "b*": 0, "C*": 0}, "sunlight_absorbed_by_an_opaque_piece_percent": 34, "daylight_through_a_10_nm_film_percent": 11, "width_of_hyperbolic_range_eV": 0.0, "absorption_of_a_small_sphere_in_water_um2_per_um3": {"400 to 700 nm": 8.3, "700 to 1350 nm": 3.5}, "mean_interband_ε2_from_800_to_2500_nm": 39}, "ground_state": {"method": "r²SCAN", "program": "dft", "energy_above_hull_meV_per_atom": 16, "magnetic_order": "none"}, "notes_on_the_results": {"notes": ["The free electrons' plasma energy is 6.68 eV (7.2 across c and 5.4 along c). The plasmon is given for light polarised across c, where the crystal conducts best. That polarisation's ε₁ first rises through zero at 1.81 eV, but with an ε₂ of 34 that is too damped to count as a plasmon. The lowest zero that is sharp, or has little loss, is the plasmon at 13.35 eV.", "For light polarised across c, the ε₂ of the transitions between bands is already over 1 at 0.3 eV, the lowest energy that is looked at, so no onset is given. A clear window, in which it stays under 1 just above the plasmon, is looked for only where the plasmon lies under 5 eV.", "At 633 nm, depending on the polarisation, it reflects 61% across c and 64% along c, a contrast of 3 points.", "The absorption of a small sphere of it in water has no strong, clear peak between 0.5 and 5 eV, but rises to 36 μm² per μm³ by 5 eV. The sphere's plasmon needs ε₁ near −3.5 and a small ε₂.", "From 1.25 eV to 1.80 eV, ε₁ is negative for one polarisation and positive for another, and that is the widest of several such stretches. But to count as hyperbolic it has to be larger in size than ε₂ in both, and no such range is 0.05 eV wide. Within that stretch it comes nearest at 1.34 eV, where ε is −6.5 + 42i across c and 5.0 + 32i along c."]}, "run_times": {"this_property": ["r²SCAN single point with independent-particle optics (10 atoms, 484 k-points, 242-point k-mesh for the optics, 169 bands, k·p interpolation between the k-points): 3.0 min on 4 vCPUs (AMD EPYC)."]}}